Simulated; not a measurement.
{"formula": "Bi2O3", "space_group": "P2_1/c", "property": "point defect", "of": {"defect": "Pb on Bi's site", "site": ["Bi", "4e", 0.2103, 0.5943, 0.0732]}, "method": {"name": "DD-RSH-CAM supercell at one k-point, with the atoms held where r²SCAN left them after a search in PBEsol, and corrected for its size", "program": "VASP 6.6.1, with our DFT code for the band gap and the permittivities, and pydefect 0.10.1 for the correction", "known_error": "Four deep acceptors' levels were 0.4 to 1.2 eV deeper than measured."}, "notes": ["VASP then ran DD-RSH-CAM on four of the defect's structures and on the perfect cell, with the atoms held. Those are the states that were stable in r²SCAN or might become so, and the hybrid hasn't tested any other charge. The valence-band top is the perfect cell's highest level, moved by r²SCAN's step from its k-point to the true top, and the gap of 3.9 eV is DD-RSH-CAM's by our DFT code. These values leave out spin–orbit coupling, which narrows the ground state's gap by 0.24 eV. DD-RSH-CAM's share of exact exchange falls from 100% at short range to 18% at long range, which is the inverse of the crystal's electronic permittivity, and is half way between at 0.4 Å.", "Spin–orbit coupling is left out, and could move a level in the 6p shell of Pb by half an eV or more, though hardly one in its 6s shell.", "Only the nearest neighbours are listed, so longer bonds may be left out.", "In our tests on nine oxides of Zn, Cd or main-group metals, DD-RSH-CAM's gap was always wider than the measured one, by 0.7 eV on average. So this gap may be too wide, and levels may lie nearer one edge or both than is given.", "The remaining notes are on the crystal's structure and ground state.", "With spin–orbit coupling a gap in r²SCAN is usually too narrow, so it needn't be nearer the real one than the gap without."], "caution": "Some of these results are doubtful; see the notes after them.", "structure": {"cell": {"a": 9.309, "b": 7.342, "c": 10.114, "beta": 102.54}, "sites": [["Bi", "4e", 0.073, 0.1275, 0.1643], ["Bi", "4e", 0.2103, 0.5943, 0.0732], ["Bi", "4e", 0.2909, 0.1152, 0.9335], ["Bi", "4e", 0.4149, 0.5958, 0.8189], ["O", "4e", 0.0712, 0.1324, 0.825], ["O", "4e", 0.2163, 0.5614, 0.5748], ["O", "4e", 0.2217, 0.0466, 0.3434], ["O", "4e", 0.2683, 0.1966, 0.6136], ["O", "4e", 0.3068, 0.6419, 0.2838], ["O", "4e", 0.4187, 0.6481, 0.0304]], "relaxed_in": "r²SCAN", "starting_structure": "a calculated one from the Materials Project"}, "values": {"host_band_gap_eV": 3.9, "stable_charges": [1, -1], "further_charges_may_be_stable": true, "transition_levels": [{"charges": "+1/-1", "above_valence_band_eV": 1.03, "below_conduction_band_eV": 2.87}]}, "ground_state": {"method": "r²SCAN", "program": "our DFT code", "energy_above_hull_meV_per_atom": 10, "magnetic_order": "none"}, "notes_on_the_results": {"notes": ["Charges from +1 to −1 were calculated, in a supercell of 80 atoms whose images lie 11.9 Å apart. There, at one mean-value k-point, away from Γ, VASP relaxed ten defect structures with PBEsol, and then, with r²SCAN, the best at each charge that the defect held. A relaxation stops, often at its first step in the second functional, once it is predicted to gain under 4 meV more in the first or 8 meV in the second, and that gain is counted. One that runs out of steps may have up to 50 meV left. The size correction (after Kumagai and Oba) uses a static permittivity of 22 to 86 by axis. Of three sites it is on the one that is lowest at a charge of −1, by 0.04 and 0.06 eV in PBEsol. Its other charges were started only there, and on another site its levels may differ. Of the four sites that Bi has, only three were calculated.", "As the Fermi level rises through the gap, the defect's charge goes from +1 to −1. (+1/−1) lies 1.03 eV above the valence-band top and 2.87 eV below the conduction-band bottom. It takes more than one electron at once, but there the charge 0 lies 0.09 eV higher, so near that a negative U isn't shown.", "Counting from the valence-band top, the study from r²SCAN's energies, in HSE06's gap of 3.3 eV, has (+1/−1) at 0.63 eV. That puts (+1/−1) 2.71 eV below HSE06's conduction-band bottom.", "At a charge of −1, it has 5 O at 2.29 to 2.64 Å, where Bi had 5 O at 2.11 to 2.57 Å. At a charge of +1, it has 5 O at 2.12 to 2.34 Å, where Bi had 5 O at 2.11 to 2.57 Å, and lies 0.3 Å off the site.", "At a charge of +1, DD-RSH-CAM leaves a force of 1.0 eV/Å, net of any in the perfect cell, on an atom, so that state might gain up to some tenths of an eV by relaxing.", "The remaining notes are on the crystal's structure and ground state.", "The crystal lies 10 meV per atom above another structure of this formula, a measured one (COD 1526458) in space group P2_1/c too but with its atoms arranged differently.", "The ground state's band edges weren't searched for again with spin–orbit coupling, so its gap with that may be too wide.", "Without spin–orbit coupling, a wide gap in r²SCAN of an oxide of Bi is typically within about 10% of the measured edge of absorption."]}, "run_times": {"this_property": ["Our DFT code, r²SCAN DFPT permittivity and Born charges with their ground state (40 atoms, 24 k-points, further k-points of its own for the field's response): 85 s on 16 vCPUs (AMD EPYC).", "Our DFT code, RPA@r²SCAN dielectric matrix at one q-point with its ground state (40 atoms, 2 k-points, 2,815 empty bands, 100 eV screening cutoff): 4.5 min on 16 vCPUs (AMD EPYC).", "Our DFT code, DD-RSH-CAM single point (40 atoms, 18 k-points): 4.1 min on 32 vCPUs (AMD EPYC).", "Our DFT code, DD-RSH-CAM's screened stand-in single point with band energies (40 atoms, 18 k-points, bands at 3 k-points): 6.3 min on 32 vCPUs (AMD EPYC).", "Our DFT code, r²SCAN single point, 2 runs (40 atoms): 8 s (18 k-points) and 15 s (60 k-points) on 16 vCPUs (AMD EPYC).", "Our DFT code, HSE06 single point with band energies (40 atoms, 18 k-points, bands at 3 k-points): 5.5 min on 32 vCPUs (AMD EPYC).", "Our DFT code, r²SCAN single point with band energies (40 atoms, 36 k-points, bands at 4 k-points): 13 s on 16 vCPUs (AMD EPYC).", "Our DFT code, r²SCAN DFPT Γ-point phonons, permittivity and Born charges with their ground state (40 atoms, 24 k-points, further k-points of its own for the field's response): 4.1 min on 16 vCPUs (AMD EPYC).", "Our DFT code, r²SCAN DFPT Γ-point phonons with their ground state (40 atoms, 90 k-points): 15 min on 16 vCPUs (AMD EPYC).", "pydefect, finite-size charge corrections, 18 runs: 2 to 4 s each on 4 vCPUs (AMD EPYC), summing to 47 s.", "Its runs, timed or not, include those on the perfect crystal, and the semilocal search for the defect's structures."]}}